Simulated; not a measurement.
{"material": "amorphous Hf₀.₆Ti₀.₄O₂ on monolayer MoSe₂", "family": "amorphous insulators on monolayer channels", "design": {"channel": "MoSe2", "host": "Hf", "guest": "Ti", "share": 0.4, "nitrogen": 0}, "what": "one periodic stack of amorphous Hf₀.₆Ti₀.₄O₂ and monolayer MoSe₂, with two interfaces", "formula": "Hf24Mo12Ti16H8O84Se24", "method": "A stack is periodic, with one perfect trigonal prismatic sheet of 12 formula units between the two faces of a film of the insulator. The film was melted and quenched alone by the learned potential PET-MAD, with every mass set to 25 u, and four hydrogens on each face, which extra anions balance (two H₂O in an oxide). Restraints kept it within 21 Å, the anions apart, and each hydrogen on an anion near its face. That potential, with D3's dispersion, laid the sheet on the film and set the stack's height. Then r²SCAN+rVV10 relaxed its atoms for up to about eight steps at Γ, and r²SCAN at one other k-point lined up the sheet and the film's middle by the potentials at their atoms. The insulator's edges are medians over 6 cells of the glass alone, which PET-MAD quenched and r²SCAN relaxed. They are from PBE0 with 1/ε∞ of exact exchange, in one snapshot of PET-MAD's zero-point and 300 K vibrations. The sheet is cut from the 2H crystal, as r²SCAN+rVV10 relaxes that. Its edges are the free sheet's in HSE06, each moved as spin–orbit coupling moves r²SCAN's. The code is our DFT code, but for the crystal, the spin–orbit shifts and the glass's ε∞, which are VASP's.", "check_against_measurements": {"summary": "This method failed its check, against 20 barriers for holes by photoemission on MoS₂ and WS₂ of one or more layers. A change of insulator was 1.31 eV off (root mean square), where 0.5 was allowed and predicting no change gives 1.28. The values were 1.0 eV off, and the worst, one each of TiO₂ and ZnO, 2.5 eV. Three changes of channel on silica were 0.95 eV off, against 0.57. Six conduction edges by internal photoemission were from 0.4 eV too low to 1.4 eV too high. These figures are from before hydrogen was tethered to the anions in the melt. The channel's gap, which the barrier for electrons subtracts, is unchecked, as are the density, the permittivity and the bonds.", "properties": {}}, "caveats": ["The barriers rest on the dipoles of the film's faces, which the potential and the assumed amount of hydrogen set, and the standard errors leave that out. The potential feels no long-range field, and nothing keeps a film unpolarised. So a stack's barriers are for the film's middle, between faces whose own can differ by 2 eV. An insulator that is grown on a sheet may meet it quite differently, and its screening of the sheet's gap isn't included.", "A stack has a gap if r²SCAN gives it over 0.3 eV at its one k-point. The others are averaged in, and the mean is unsound if they are the majority.", "By our own rule, a cell is partly crystallised if its cations' strongest Bragg peak is over half a perfect crystal's. Glassy ones have 0.15 to 0.4 of it, and some lie between.", "The hybrid's gaps of these glasses can miss those of real films by about 2 eV either way. Silica's is 9.9 eV against a measured 8.9 (Afanas'ev and Stesmans, 2000).", "The quick quench leaves defects in some films, such as molecules of water, or silicon with under four anions."], "this_stack": {"electron_barrier_ev": 1.323, "hole_barrier_ev": 2.211, "r2scan_gap_at_one_k_point_ev": 2.006}, "mean_of_all_stacks": {"electron_barrier_ev": 0.868, "hole_barrier_ev": 2.665, "percent_with_a_gap": 100.0}, "partly_crystallised": false, "strongest_bragg_peak_of_the_cations": 0.325, "closest_pair_across_without_hydrogen": {"atoms": "Se–O", "angstrom": 3.16}, "hydrogens_on_no_anion": 0, "oxygens_with_two_or_more_hydrogens": 0, "quench_ps": 13.8, "structure_from_learned_potential": {"lattice_angstrom": [[11.46, 0.0, 0.0], [-5.73, 9.924, 0.0], [0.0, 0.0, 25.165]], "sites_fractional": [["Mo", 0.1727, 0.6719, 0.0549], ["Se", 0.8375, 0.3386, 0.9899], ["Se", 0.8386, 0.3391, 0.1218], ["Mo", 0.3391, 0.0061, 0.055], ["Se", 0.0049, 0.6717, 0.9895], ["Se", 0.0068, 0.6729, 0.12], ["Mo", 0.1719, 0.1742, 0.0547], ["Se", 0.8376, 0.8386, 0.9899], ["Se", 0.8404, 0.8403, 0.1217], ["Mo", 0.3393, 0.5061, 0.0555], ["Se", 0.004, 0.1719, 0.9893], ["Se", 0.0054, 0.1728, 0.121], ["Mo", 0.5056, 0.8389, 0.0559], ["Se", 0.1721, 0.5048, 0.9895], ["Se", 0.1712, 0.5045, 0.1203], ["Mo", 0.505, 0.3394, 0.0561], ["Se", 0.172, 0.0061, 0.9892], ["Se", 0.1722, 0.0081, 0.1194], ["Mo", 0.6722, 0.6735, 0.0567], ["Se", 0.3401, 0.3402, 0.9895], ["Se", 0.3375, 0.3389, 0.1213], ["Mo", 0.8383, 0.0056, 0.0557], ["Se", 0.5064, 0.6729, 0.9902], ["Se", 0.5044, 0.6725, 0.1219], ["Mo", 0.6718, 0.1723, 0.0559], ["Se", 0.3396, 0.8392, 0.9895], ["Se", 0.3377, 0.839, 0.121], ["Mo", 0.8385, 0.5052, 0.0559], ["Se", 0.5059, 0.1738, 0.9899], ["Se", 0.5043, 0.1717, 0.1215], ["Mo", 0.0049, 0.8394, 0.0551], ["Se", 0.6725, 0.5072, 0.9913], ["Se", 0.6721, 0.5058, 0.1222], ["Mo", 0.0043, 0.3382, 0.0552], ["Se", 0.6717, 0.0058, 0.9901], ["Se", 0.672, 0.0058, 0.1216], ["Ti", 0.9762, 0.5098, 0.3928], ["Ti", 0.4418, 0.5147, 0.5469], ["Hf", 0.5847, 0.854, 0.7729], ["Ti", 0.8681, 0.8205, 0.6918], ["O", 0.8631, 0.3676, 0.5411], ["O", 0.5363, 0.1758, 0.6929], ["O", 0.515, 0.633, 0.7892], ["O", 0.2055, 0.81, 0.3078], ["Hf", 0.6258, 0.8379, 0.6341], ["Hf", 0.9235, 0.9931, 0.5573], ["Hf", 0.9668, 0.3629, 0.6112], ["O", 0.6575, 0.8838, 0.4494], ["O", 0.7899, 0.6442, 0.734], ["Hf", 0.4597, 0.3009, 0.6663], ["O", 0.6424, 0.5286, 0.4288], ["O", 0.8887, 0.6234, 0.2396], ["O", 0.9251, 0.1223, 0.4947], ["Ti", 0.6643, 0.3767, 0.4409], ["Ti", 0.7263, 0.2181, 0.698], ["O", 0.2698, 0.5629, 0.7343], ["O", 0.3215, 0.0146, 0.5182], ["O", 0.7869, 0.3676, 0.7355], ["O", 0.6399, 0.9086, 0.8451], ["Ti", 0.3462, 0.2013, 0.3827], ["O", 0.0956, 0.8594, 0.2213], ["O", 0.6283, 0.0381, 0.7391], ["O", 0.6062, 0.6439, 0.5146], ["O", 0.5085, 0.1765, 0.584], ["O", 0.003, 0.969, 0.6265], ["O", 0.7145, 0.8878, 0.5585], ["Ti", 0.1371, 0.9004, 0.504], ["O", 0.256, 0.8883, 0.7142], ["O", 0.5353, 0.9495, 0.6224], ["O", 0.1472, 0.2542, 0.721], ["O", 0.454, 0.6429, 0.5944], ["Ti", 0.0381, 0.7712, 0.2858], ["O", 0.7379, 0.0694, 0.3836], ["Ti", 0.2477, 0.6507, 0.3042], ["O", 0.4169, 0.7741, 0.3165], ["O", 0.4954, 0.0062, 0.3652], ["O", 0.4873, 0.6492, 0.3877], ["O", 0.6574, 0.4302, 0.6517], ["O", 0.7205, 0.8472, 0.3392], ["O", 0.0353, 0.1045, 0.4025], ["Hf", 0.1335, 0.2143, 0.474], ["O", 0.1792, 0.6534, 0.3781], ["O", 0.9643, 0.1139, 0.3113], ["O", 0.7233, 0.2418, 0.4424], ["O", 0.0677, 0.6297, 0.7504], ["Hf", 0.6663, 0.1945, 0.3597], ["O", 0.2772, 0.2789, 0.341], ["O", 0.5251, 0.7373, 0.6997], ["Hf", 0.9871, 0.132, 0.6721], ["O", 0.5224, 0.3951, 0.747], ["O", 0.8677, 0.5421, 0.4525], ["O", 0.3726, 0.5935, 0.4914], ["O", 0.9331, 0.845, 0.5126], ["O", 0.8312, 0.7831, 0.4106], ["Hf", 0.438, 0.0249, 0.7454], ["O", 0.9635, 0.602, 0.3271], ["O", 0.9755, 0.3634, 0.3678], ["O", 0.7129, 0.7149, 0.6526], ["O", 0.983, 0.8743, 0.3219], ["O", 0.0762, 0.5254, 0.4578], ["O", 0.3054, 0.1315, 0.721], ["O", 0.5748, 0.3215, 0.502], ["Hf", 0.7757, 0.469, 0.2955], ["Ti", 0.174, 0.1447, 0.7586], ["Hf", 0.8998, 0.56, 0.7085], ["O", 0.7999, 0.9631, 0.6719], ["O", 0.6544, 0.5379, 0.3096], ["O", 0.3631, 0.7976, 0.5453], ["O", 0.6961, 0.2708, 0.2862], ["Hf", 0.2905, 0.5801, 0.4188], ["Ti", 0.4583, 0.9973, 0.5705], ["O", 0.5568, 0.3931, 0.8758], ["Hf", 0.5929, 0.5948, 0.7193], ["O", 0.2336, 0.4934, 0.3321], ["O", 0.0259, 0.9939, 0.7269], ["O", 0.1588, 0.4092, 0.639], ["Ti", 0.9069, 0.9415, 0.3645], ["O", 0.1515, 0.858, 0.4384], ["O", 0.1291, 0.0711, 0.5268], ["Hf", 0.1756, 0.9661, 0.6611], ["O", 0.282, 0.3424, 0.5282], ["Hf", 0.289, 0.8742, 0.383], ["O", 0.1092, 0.536, 0.5632], ["Hf", 0.359, 0.2061, 0.5412], ["O", 0.2776, 0.0361, 0.3611], ["Hf", 0.5649, 0.8693, 0.3748], ["Hf", 0.6553, 0.65, 0.3685], ["O", 0.8052, 0.5602, 0.5454], ["Ti", 0.9782, 0.5395, 0.5141], ["Hf", 0.4572, 0.2917, 0.8141], ["Hf", 0.7452, 0.0883, 0.4668], ["O", 0.5817, 0.0088, 0.5155], ["O", 0.4248, 0.466, 0.6748], ["O", 0.1848, 0.3722, 0.426], ["Ti", 0.3073, 0.5397, 0.666], ["O", 0.2597, 0.6846, 0.6536], ["O", 0.7561, 0.8299, 0.7581], ["O", 0.905, 0.2425, 0.6884], ["O", 0.4603, 0.1238, 0.8109], ["O", 0.9964, 0.7737, 0.6755], ["O", 0.2895, 0.1586, 0.6207], ["O", 0.4909, 0.3955, 0.5801], ["O", 0.5334, 0.2626, 0.3883], ["O", 0.262, 0.2219, 0.8208], ["O", 0.1875, 0.6118, 0.2357], ["O", 0.7518, 0.2624, 0.6256], ["O", 0.7778, 0.4103, 0.3712], ["O", 0.4004, 0.7987, 0.4314], ["Hf", 0.5222, 0.789, 0.5079], ["Ti", 0.2123, 0.7176, 0.585], ["Ti", 0.2384, 0.7071, 0.729], ["O", 0.9517, 0.5148, 0.6417], ["O", 0.2574, 0.8989, 0.6086], ["Hf", 0.6883, 0.3741, 0.5797], ["O", 0.3952, 0.8283, 0.7723], ["O", 0.9707, 0.174, 0.5955], ["O", 0.0856, 0.7328, 0.5363], ["O", 0.2998, 0.2009, 0.4525], ["Hf", 0.1089, 0.289, 0.352], ["Hf", 0.7838, 0.666, 0.4867], ["H", 0.2093, 0.6772, 0.2079], ["H", 0.9313, 0.0974, 0.2755], ["H", 0.8689, 0.6498, 0.206], ["H", 0.1824, 0.94, 0.224], ["H", 0.5813, 0.4749, 0.8943], ["H", 0.4173, 0.586, 0.7847], ["H", 0.7859, 0.8036, 0.7893], ["H", 0.6456, 0.9368, 0.8812]]}, "structure_after_r2scan": {"lattice_angstrom": [[11.46, 0.0, 0.0], [-5.73, 9.924, 0.0], [0.0, 0.0, 25.165]], "sites_fractional": [["Mo", 0.2247, 0.6582, 0.0453], ["Se", 0.8916, 0.3255, 0.9795], ["Se", 0.8912, 0.3247, 0.1117], ["Mo", 0.392, 0.9918, 0.045], ["Se", 0.0578, 0.6581, 0.9794], ["Se", 0.0586, 0.6589, 0.1115], ["Mo", 0.2242, 0.1582, 0.0456], ["Se", 0.8913, 0.8248, 0.9793], ["Se", 0.8912, 0.8248, 0.1115], ["Mo", 0.3909, 0.4912, 0.0454], ["Se", 0.0579, 0.1583, 0.9794], ["Se", 0.0576, 0.158, 0.1117], ["Mo", 0.5575, 0.8244, 0.0452], ["Se", 0.2243, 0.4912, 0.9793], ["Se", 0.2247, 0.4916, 0.1115], ["Mo", 0.5572, 0.3245, 0.0453], ["Se", 0.2246, 0.9918, 0.9793], ["Se", 0.2256, 0.9918, 0.111], ["Mo", 0.7247, 0.6585, 0.0454], ["Se", 0.3898, 0.3237, 0.9796], ["Se", 0.391, 0.3248, 0.1116], ["Mo", 0.8915, 0.9915, 0.0455], ["Se", 0.5578, 0.6577, 0.9791], ["Se", 0.5576, 0.6581, 0.1114], ["Mo", 0.7244, 0.159, 0.0454], ["Se", 0.3912, 0.8247, 0.979], ["Se", 0.3915, 0.8251, 0.1113], ["Mo", 0.8919, 0.4918, 0.0458], ["Se", 0.5581, 0.159, 0.9788], ["Se", 0.5577, 0.1582, 0.1113], ["Mo", 0.0579, 0.8249, 0.0455], ["Se", 0.7254, 0.4916, 0.9798], ["Se", 0.724, 0.4912, 0.1114], ["Mo", 0.0578, 0.3247, 0.0456], ["Se", 0.7248, 0.992, 0.9798], ["Se", 0.7242, 0.9915, 0.1112], ["Ti", 0.9619, 0.5153, 0.3956], ["Ti", 0.4312, 0.5201, 0.5499], ["Hf", 0.5686, 0.8576, 0.7756], ["Ti", 0.854, 0.8255, 0.6951], ["O", 0.8496, 0.3708, 0.544], ["O", 0.5235, 0.1799, 0.696], ["O", 0.502, 0.6355, 0.7929], ["O", 0.188, 0.8133, 0.3095], ["Hf", 0.613, 0.8443, 0.6372], ["Hf", 0.9109, 0.9977, 0.56], ["Hf", 0.953, 0.3667, 0.614], ["O", 0.6399, 0.8864, 0.4536], ["O", 0.7737, 0.6461, 0.7369], ["Hf", 0.4473, 0.3046, 0.6685], ["O", 0.6304, 0.5334, 0.4322], ["O", 0.8734, 0.6177, 0.2412], ["O", 0.9111, 0.1244, 0.4971], ["Ti", 0.6461, 0.3778, 0.4431], ["Ti", 0.7129, 0.222, 0.701], ["O", 0.2554, 0.5669, 0.7382], ["O", 0.3086, 0.0203, 0.5224], ["O", 0.7738, 0.3716, 0.7384], ["O", 0.6231, 0.909, 0.8476], ["Ti", 0.3305, 0.2044, 0.3851], ["O", 0.0719, 0.8494, 0.2196], ["O", 0.614, 0.0409, 0.7419], ["O", 0.595, 0.6475, 0.5177], ["O", 0.4939, 0.1821, 0.5886], ["O", 0.9888, 0.9731, 0.6296], ["O", 0.7021, 0.8936, 0.5621], ["Ti", 0.1243, 0.9051, 0.5071], ["O", 0.243, 0.8927, 0.717], ["O", 0.5206, 0.9543, 0.6258], ["O", 0.1353, 0.2589, 0.7245], ["O", 0.4488, 0.6574, 0.5951], ["Ti", 0.0217, 0.7719, 0.2865], ["O", 0.7243, 0.0724, 0.3877], ["Ti", 0.2304, 0.6517, 0.3067], ["O", 0.3977, 0.7782, 0.3211], ["O", 0.4817, 0.0098, 0.3689], ["O", 0.473, 0.6528, 0.3909], ["O", 0.6459, 0.4354, 0.6542], ["O", 0.7058, 0.8508, 0.3428], ["O", 0.0231, 0.1063, 0.4053], ["Hf", 0.1195, 0.2171, 0.4762], ["O", 0.1622, 0.6555, 0.3798], ["O", 0.9486, 0.1166, 0.3149], ["O", 0.7066, 0.244, 0.4463], ["O", 0.0523, 0.6329, 0.753], ["Hf", 0.6535, 0.1975, 0.3634], ["O", 0.2619, 0.2831, 0.3439], ["O", 0.5099, 0.7411, 0.7025], ["Hf", 0.9751, 0.1374, 0.6749], ["O", 0.5057, 0.3975, 0.7479], ["O", 0.8583, 0.551, 0.455], ["O", 0.3612, 0.5976, 0.494], ["O", 0.9204, 0.8491, 0.5161], ["O", 0.8185, 0.7886, 0.4138], ["Hf", 0.4251, 0.0306, 0.7487], ["O", 0.9459, 0.6071, 0.3307], ["O", 0.9618, 0.3685, 0.3702], ["O", 0.6994, 0.7204, 0.6557], ["O", 0.9679, 0.876, 0.3231], ["O", 0.0627, 0.5288, 0.4602], ["O", 0.2915, 0.1342, 0.724], ["O", 0.5586, 0.3238, 0.5051], ["Hf", 0.7606, 0.4713, 0.2989], ["Ti", 0.1622, 0.1495, 0.7622], ["Hf", 0.8842, 0.5634, 0.7108], ["O", 0.7869, 0.9679, 0.6757], ["O", 0.6417, 0.5424, 0.3138], ["O", 0.3473, 0.8019, 0.5487], ["O", 0.6839, 0.2738, 0.2902], ["Hf", 0.2756, 0.5838, 0.4216], ["Ti", 0.4449, 0.0029, 0.5733], ["O", 0.5552, 0.4245, 0.8726], ["Hf", 0.5788, 0.5994, 0.7219], ["O", 0.2201, 0.4972, 0.3352], ["O", 0.0132, 0.9985, 0.7302], ["O", 0.1445, 0.4136, 0.6426], ["Ti", 0.8939, 0.9448, 0.3667], ["O", 0.1413, 0.8635, 0.4417], ["O", 0.1158, 0.0762, 0.5301], ["Hf", 0.1614, 0.9709, 0.6644], ["O", 0.2707, 0.3473, 0.5303], ["Hf", 0.2748, 0.8774, 0.384], ["O", 0.0958, 0.5403, 0.566], ["Hf", 0.3443, 0.2112, 0.5442], ["O", 0.2625, 0.0391, 0.3637], ["Hf", 0.5497, 0.872, 0.3789], ["Hf", 0.6417, 0.6549, 0.3719], ["O", 0.7934, 0.5632, 0.5478], ["Ti", 0.9649, 0.5432, 0.5168], ["Hf", 0.4491, 0.3009, 0.816], ["Hf", 0.7307, 0.0913, 0.4704], ["O", 0.5668, 0.0131, 0.5196], ["O", 0.4128, 0.4731, 0.676], ["O", 0.1689, 0.3752, 0.429], ["Ti", 0.2925, 0.5438, 0.6704], ["O", 0.2471, 0.6894, 0.6574], ["O", 0.7398, 0.8313, 0.761], ["O", 0.8918, 0.246, 0.6914], ["O", 0.4537, 0.1336, 0.8135], ["O", 0.9816, 0.7778, 0.679], ["O", 0.2743, 0.1626, 0.624], ["O", 0.4779, 0.4001, 0.5832], ["O", 0.518, 0.2656, 0.3912], ["O", 0.2545, 0.2302, 0.8232], ["O", 0.1623, 0.611, 0.2391], ["O", 0.7384, 0.2655, 0.6284], ["O", 0.7627, 0.413, 0.3751], ["O", 0.3821, 0.8004, 0.4338], ["Hf", 0.5064, 0.7914, 0.5128], ["Ti", 0.1972, 0.7218, 0.5885], ["Ti", 0.2237, 0.7123, 0.7324], ["O", 0.9388, 0.5194, 0.6444], ["O", 0.2391, 0.9009, 0.6118], ["Hf", 0.6755, 0.3776, 0.5823], ["O", 0.3803, 0.8323, 0.7758], ["O", 0.957, 0.1786, 0.5985], ["O", 0.0725, 0.7365, 0.5385], ["O", 0.2852, 0.2023, 0.4552], ["Hf", 0.0938, 0.2932, 0.3549], ["Hf", 0.7727, 0.6704, 0.4893], ["H", 0.1618, 0.6698, 0.2117], ["H", 0.9036, 0.1033, 0.2814], ["H", 0.8565, 0.643, 0.2068], ["H", 0.1537, 0.9359, 0.2188], ["H", 0.5678, 0.5119, 0.8809], ["H", 0.4039, 0.5876, 0.7905], ["H", 0.767, 0.8035, 0.7926], ["H", 0.6444, 0.9282, 0.8844]]}, "definitions": "The barrier for holes is the channel's valence edge less the insulator's, and that for electrons is the insulator's conduction edge less the channel's. By our own rule, the glass's valence edge passes over one filled level for every 20 anions, which in oxides usually puts it 0.2 to 0.7 eV under the highest, and with nitrogen can put it further. Its conduction edge passes over up to as many empty levels that are spread over fewer than ten atoms.", "run_times": ["r²SCAN and HSE06 on the channel in our DFT code, 2 runs (3 to 12 atoms): 10 to 58 s each on 16 vCPUs (AMD EPYC).", "melt, quench and vibrations of the glass with PET-MAD, 6 runs (105 atoms): 1,919 to 3,175 s each on 4 vCPUs (AMD EPYC).", "r²SCAN relaxation of the glass in our DFT code, 6 runs (105 atoms): 136 to 359 s each on 16 vCPUs (AMD EPYC).", "levels of the glass in our DFT code, once with HSE06 and twice with dielectric-dependent PBE0, 6 runs (105 atoms): 445 to 846 s each on 16 vCPUs (AMD EPYC, Intel Xeon).", "melt and quench of the film with PET-MAD, 16 runs (132 atoms): 1,866 to 3,560 s each on 4 vCPUs (AMD EPYC).", "relaxation of the sheet on the film with PET-MAD and D3, 16 runs (168 atoms): 516 to 724 s each on 4 vCPUs (AMD EPYC).", "r²SCAN+rVV10 relaxation of the stack in our DFT code, 16 runs (168 atoms): 108 to 250 s each on 16 vCPUs (AMD EPYC, Intel Xeon)."]}